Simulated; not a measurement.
{"formula": "YClF2", "space_group": "Cmcm", "property": "Bader charges", "method": {"name": "r²SCAN, with Bader's analysis of the density", "program": "our DFT code", "known_error": "In our tests on over 100 crystals, our DFT code's and VASP's mean charges of an element differed by 0.01 e in the median, and by about 0.3 e at most, in perchlorates, where our DFT code's match a calculation with all the electrons."}, "notes": ["A Bader charge is not an oxidation state: in a salt it's usually smaller, and in an alloy it also counts how the atoms share the space.", "Our own script averages the atoms' charges, and gives any maximum of the density on a bond between two like atoms of a non-metal or metalloid to those atoms.", "The remaining notes are on the crystal's structure and ground state.", "The gap of a halide in r²SCAN is typically 25 to 35% too narrow, by our tests."], "values": {"mean_charges_e": {"Y": 2.37, "Cl": -0.74, "F": -0.81}, "mean_basin_volumes_Å3": {"Y": 12.2, "Cl": 26.2, "F": 12.2}}, "structure": {"cell": {"a": 3.724, "b": 9.858, "c": 6.859}, "sites": [["Y", "4c", 0, 0.2391, 0.25], ["Cl", "4c", 0, 0.9544, 0.25], ["F", "8f", 0, 0.319, 0.5675]], "relaxed_in": "r²SCAN", "starting_structure": "a calculated one, made by putting other elements into a structure from the Materials Project or the Crystallography Open Database and relaxing it with the learned potential PET-OMat"}, "ground_state": {"method": "r²SCAN", "program": "our DFT code", "energy_above_hull_meV_per_atom": 6, "magnetic_order": "none"}, "run_times": {"this_property": ["Our DFT code, r²SCAN single point with Bader charges (8 atoms, 288 k-points): 14 s on 4 vCPUs (Intel Xeon)."]}}